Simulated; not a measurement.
{"formula": "CaFeRuGe2", "space_group": "I-4m2", "property": "magnetocrystalline anisotropy and orbital moments", "method": {"name": "r²SCAN with spin–orbit coupling, in the projected form, by second variation, summed by tetrahedra", "program": "dft", "known_error": "On 20 ferromagnetic metals in our tests, given their measured structures and orders, it had the measured easy direction for 16 and the anisotropy constant within a factor of two for 10, but another order can reverse its sign. r²SCAN has no unique form for spins that can tilt. On 60 random magnets with small cells, in the DFT code but with smearing, older PAW data and coarser k-meshes, the spin–orbit part in its multicollinear form, which we trust less, differed from the projected form's by a median of 21%, and had the other sign for 6. In the projected form, second variation came within 10% of self-consistent runs for 56 of the 58 of those that had both."}, "notes": ["The anisotropy field is 2K/M, the magnetic hardness is √(K/μ₀M²), and the bound on the energy product is for a coercivity as large as that field.", "The anisotropy is for 0 K, and includes the dipolar energy. We haven't tested the orbital moments against measurements.", "The remaining notes are on the crystal's structure and ground state.", "r²SCAN puts the magnetic metals Cr, Fe and Co too low in energy beside many of their compounds, so one that has been made can seem unstable, most of all where that element is among its competing phases.", "r²SCAN can give a metal moments that are too large, or that the real one lacks, and can choose the wrong order."], "values": {"anisotropy_constant_MJ_per_m3": 0.7, "anisotropy_energy_meV_per_magnetic_atom": 0.38, "easy_axis": "c", "direction_is_clear_of_the_k_point_error": true, "anisotropy_field_T": 5.2, "magnetic_hardness_parameter": 2.78, "bound_on_the_energy_product_kJ_per_m3": 23, "spin_magnetisation_T": 0.34, "orbital_moments_μB": {"spins along c": {"Fe": 0.062, "Ru": -0.013}, "spins along a": {"Fe": 0.068, "Ru": 0.012}}}, "structure": {"cell": {"a": 3.988, "c": 10.941}, "sites": [["Ca", "2a", 0, 0, 0], ["Fe", "2c", 0, 0.5, 0.25], ["Ru", "2d", 0, 0.5, 0.75], ["Ge", "4e", 0, 0, 0.3799]], "relaxed_in": "r²SCAN", "starting_structure": "a calculated one from the Alexandria database"}, "ground_state": {"method": "r²SCAN", "program": "dft", "energy_above_hull_meV_per_atom": 19, "magnetic_order": "ferromagnetic"}, "notes_on_the_results": {"notes": ["Spin–orbit coupling is added to the collinear state by second variation. In r²SCAN the spin moments within atomic spheres are Fe 2.60, Ru 0.13, Ge −0.05 μB.", "The easy axis is c. Spins at right angles to it, along a, cost 0.381 meV per magnetic atom more, so K = 0.70 MJ/m³, to within about 0.01 from the k-points and how they are summed.", "In meV per magnetic atom, the energy along a less that along c is made of +0.396 from spin–orbit coupling in second variation with smearing, +0.003 from removing the smearing and −0.018 from the dipolar fields between the atoms (without a sample's shape). Half the change in each element's spin–orbit energy is Ca +0.001, Fe +0.256, Ru +0.115, Ge +0.015. That splits what two elements cause together equally between them, and would add up to the first part if second order were exact.", "Orbital moments are means over a site's atoms, projected on orthogonalised (Löwdin) atomic orbitals, in second variation, and positive where parallel to the atom's spin.", "The dipolar part is summed over the spin density of the run without spin–orbit coupling. It leaves out each atom's field on itself, taking an atom to be all the points that lie nearest to it.", "In its projected form, r²SCAN sees the spin density only along the direction that is being tested, so a tilt of the spins away from that direction has no exchange field.", "The finest k-mesh has 4,096 points. The directions' energies are summed on it by tetrahedra, which have no smearing but converge more slowly with the k-mesh. The density, the spin and orbital moments and the elements' shares have a Gaussian smearing of 0.1 eV. The PAW data and the cutoff, of 561 eV, are the defaults of the DFT code."]}, "run_times": {"this_property": ["r²SCAN single point (5 atoms, 512 k-points, spin-polarised): 12 s on 4 vCPUs (Intel Xeon).", "NumPy and SciPy, dipolar sum over the spin density: 2 s on 4 vCPUs (Intel Xeon).", "r²SCAN single point with force-theorem magnetic anisotropy, continued from the converged state, 2 runs (5 atoms, 512 k-points, spin-polarised): 29 s and 86 s (4,096-point k-mesh for the non-self-consistent bands) on 4 vCPUs (Intel Xeon).", "Together these used 8.6 vCPU-minutes."]}}